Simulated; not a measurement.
{"formula": "Y2Au3Al4Si", "space_group": "P-4m2", "property": "electric field gradients and quadrupole couplings", "method": {"name": "r²SCAN", "program": "dft", "known_error": "These runs use's own PAW data, which differ from the ground state's."}, "notes": ["The gradients are for atoms at rest. Vzz is the tensor's principal value of largest size. A coupling is the size of eQVzz/h, for the isotope's tabulated quadrupole moment Q (Stone, IAEA, INDC(NDS)-0833, 2021). A site's number counts its element's sites in the structure's order.", "Spin–orbit coupling is left out, which can move the gradients at and beside Au. In our tests it moved some heavy elements' by next to nothing, and Bi's in Bi₂Se₃ by over half."], "caution": "Some of these results are doubtful; see the notes after them.", "structure": {"cell": {"a": 4.235, "c": 10.655}, "sites": [["Y", "2g", 0, 0.5, 0.2451], ["Au", "1a", 0, 0, 0], ["Au", "2g", 0, 0.5, 0.6367], ["Al", "1c", 0.5, 0.5, 0.5], ["Al", "1d", 0, 0, 0.5], ["Al", "2g", 0, 0.5, 0.8648], ["Si", "1b", 0.5, 0.5, 0]], "relaxed_in": "r²SCAN", "starting_structure": "a calculated one from the Alexandria database"}, "values": {"sites": {"Y": {"Vzz_1e21_V_per_m2": 4.55, "asymmetry": 0.46}, "Au1": {"Vzz_1e21_V_per_m2": -25.3, "asymmetry": 0.0, "Vzz_axis": "along c", "isotope": "197Au", "quadrupole_coupling_size_MHz": 335, "highest_NQR_line_MHz": 167}, "Au2": {"Vzz_1e21_V_per_m2": 2.69, "asymmetry": 0.52, "Vzz_axis": "along c (towards a neighbouring Al)", "isotope": "197Au", "quadrupole_coupling_size_MHz": 35.6, "highest_NQR_line_MHz": 18.6}, "Al1": {"Vzz_1e21_V_per_m2": -0.44, "asymmetry": 0.0, "isotope": "27Al", "quadrupole_coupling_size_MHz": 1.57, "highest_NQR_line_MHz": 0.472}, "Al2": {"Vzz_1e21_V_per_m2": -0.51, "asymmetry": 0.0, "isotope": "27Al", "quadrupole_coupling_size_MHz": 1.8, "highest_NQR_line_MHz": 0.539}, "Al3": {"Vzz_1e21_V_per_m2": 1.41, "asymmetry": 0.45, "isotope": "27Al", "quadrupole_coupling_size_MHz": 5.01, "highest_NQR_line_MHz": 1.45}, "Si": {"Vzz_1e21_V_per_m2": -4.31, "asymmetry": 0.0}}}, "ground_state": {"method": "r²SCAN", "program": "dft", "energy_above_hull_meV_per_atom": 56, "magnetic_order": "none"}, "notes_on_the_results": {"notes": ["By Löwdin's projections in the DFT code, Au1's d orbitals hold 9.56 electrons, and dxy + dx²−y² − (dxz + dyz)/2 − dz² is +0.01, with z along the axis of Vzz; Au2's d orbitals hold 9.53 electrons, and dxy + dx²−y² − (dxz + dyz)/2 − dz² is +0.02, with z along the axis of Vzz. These counts move charge from anions to cations, so they compare only between sites with like neighbours, and to about 0.03 electron. A positive imbalance makes Vzz more positive, but uneven p orbitals, which aren't counted, often outweigh it.", "The gradient at Au1 and Au2 is less sure than the known error says. Those of linear gold(I) were 11 to 38% too small, and those of square-planar gold(III) up to 1.9 mm/s off, most of all where the measured one is near zero.", "At Y, Al1, Al2, Al3 and Si, a coarser mesh of k-points may change the gradient by up to a quarter, or by 0.04 × 10²¹ V/m² where it is small."]}, "run_times": {"this_property": ["r²SCAN single point with electric field gradients (10 atoms, 2,000 k-points): 3.0 min on 4 vCPUs (Intel Xeon).", "r²SCAN single point with electric field gradients on a coarser k-mesh as a check (10 atoms, 968 k-points): 39 s on 4 vCPUs (Intel Xeon).", "r²SCAN single point (10 atoms, 432 k-points): 27 s on 4 vCPUs (AMD EPYC).", "Together these used 16 vCPU-minutes."]}}